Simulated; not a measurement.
{"formula": "TiVCr", "space_group": "Imma", "property": "relaxed structure and formation energy", "method": {"name": "r²SCAN", "program": "dft", "known_error": "On alloys and other crystals with few anions or none in our tests, it missed measured formation enthalpies by 0.05 eV per atom and volumes by 1.5% on average. Its competing phases and elements may have used any of our builds. Put on one zero, their energies agreed within 0.13 meV per atom in nine of ten, but about one magnetic run in fifty ended in another state."}, "notes": ["A learned potential took the relaxation's first steps, and DFT finished it. No distortion of lower symmetry was looked for, except any that an order of spins or orbitals brings, so the crystal may be unstable against one.", "The hull is built from a list of measured and predicted phases of these elements, in the same method. Most of those were relaxed by a learned potential and then loosely by DFT, which in a few left the potential's cell as it was.", "In our tests the cohesive energies of 22 transition metals missed by 0.4 eV per atom on average, and a compound carries its elements' errors in proportion.", "The states at the Fermi level are averaged over about 0.1 eV.", "The formation energy is relative to ω-Ti (lower in r²SCAN than its usual form), bcc V and antiferromagnetic bcc Cr.", "r²SCAN puts the magnetic metals Cr, Fe and Co too low in energy beside many of their compounds, so one that has been made can seem unstable, most of all where that element is among its competing phases. In our tests, the formation energies of CoSb, Co₂P, Zr₂Co, HfCo₂, FeGe, FeSi and Cr₃Si lay about 0.1 to 0.2 eV per atom above measured ones, but those of Pt's alloys with Cr or Fe (CrPt₃, FePt, FePt₃ and Fe₃Pt) lay about as far below."], "values": {"formation_energy_eV_per_atom": 0.069, "energy_above_hull_meV_per_atom": 77, "cohesive_energy_eV_per_atom": 4.21, "band_gap_eV": 0.0, "states_at_fermi_level_per_eV_per_atom": 1.34, "unenhanced_sommerfeld_coefficient_mJ_per_K2_per_mol_of_atoms": 3.16, "density_g_per_cm3": 5.97, "volume_Å3_per_atom": 13.98, "magnetic_order": "none", "dimensions_of_bonding": 3, "is_polar": false, "nearest_neighbours_Å": {"Cr–Cr": 2.4, "V–Cr": 2.45, "Ti–Cr": 2.83}, "neighbours": {"Ti": "6 Cr (2 at 2.83 and 4 at 2.95 Å), 6 V (4 at 2.84 and 2 at 2.88 Å) and 4 Ti (2 at 2.96 and 2 at 3.06 Å)", "V": "4 Cr at 2.45 Å, 2 V at 2.55 Å and 6 Ti (4 at 2.84 and 2 at 2.88 Å) [icosahedron]", "Cr": "2 Cr at 2.40 Å, 4 V at 2.45 Å and 6 Ti (2 at 2.83 and 4 at 2.95 Å) [icosahedron]"}, "lowest_mixture_of_other_formulas": [{"formula": "TiV2", "space_group": "I4/mmm", "share_of_atoms": 0.5, "formation_energy_eV_per_atom": -0.016, "structure_is_from": "Alexandria"}, {"formula": "Cr", "share_of_atoms": 0.333}, {"formula": "Ti", "share_of_atoms": 0.167}], "energy_above_that_mixture_meV_per_atom": 77}, "structure": {"cell": {"a": 4.793, "b": 5.097, "c": 6.865}, "sites": [["Ti", "4e", 0, 0.25, 0.6232], ["V", "4a", 0, 0, 0], ["Cr", "4c", 0.25, 0.25, 0.25]], "relaxed_in": "r²SCAN", "before_relaxation": {"source": "a calculated one from the Alexandria database", "space_group": "Imma", "cell": {"a": 4.832, "b": 5.068, "c": 6.937}, "sites": [["Ti", "4e", 0, 0.25, 0.6236], ["V", "4a", 0, 0, 0], ["Cr", "4c", 0.25, 0.25, 0.25]]}}, "notes_on_the_results": {"notes": ["Another structure of this formula, one built by analogy with a form of TiCrMn, in space group Amm2, lies 7 meV per atom above the crystal.", "No lower state came from starting with parallel or opposed spins."]}, "run_times": {"relaxation_and_ground_state": ["The learned potential PET-OMat, first guess at the structure, which DFT may not use (6 atoms): 10 s on 4 vCPUs (AMD EPYC).", "r²SCAN single point, 10 runs (6 atoms): from 9 s (8×8×8 k-mesh, light settings) to 32 s (8×8×8 k-mesh, spin-polarised, light settings) on 4 vCPUs (AMD EPYC), summing to 3.2 min.", "r²SCAN single point, 13 runs (spin-polarised, light settings): from 10 s (12 atoms, 256 k-points) to 29 s (24 atoms, 128 k-points) on 16 vCPUs (AMD EPYC), summing to 4.0 min.", "r²SCAN relaxation (6 atoms, 8×8×8 k-mesh, 6 steps): 21 s on 4 vCPUs (AMD EPYC).", "r²SCAN relaxation, 4 runs (6 atoms, 432 k-points, spin-polarised): from 23 s (9 steps) to 57 s (10 steps) on 16 vCPUs (AMD EPYC), summing to 2.5 min.", "r²SCAN single point (6 atoms, 8×8×8 k-mesh, spin-polarised, light settings): 95 s on 4 vCPUs (AMD EPYC).", "r²SCAN single point, 3 runs (12 atoms, 256 k-points, spin-polarised, light settings): 40 s to 3.2 min each on 16 vCPUs (AMD EPYC), summing to 6.1 min.", "r²SCAN single point with band energies (6 atoms, 8×8×8 k-mesh, bands at 433 k-points): 8 s on 16 vCPUs (AMD EPYC).", "Together these used 3.7 vCPU-hours."]}}